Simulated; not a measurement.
{"formula": "LaCuSnSeS2", "space_group": "Cmcm", "property": "refractive index and optical absorption", "method": {"name": "r²SCAN by independent particles, moved to HSE06's gap, without excitons, local fields, phonons or spin–orbit coupling", "program": "dft", "known_error": "In our tests on 54 crystals with direct gaps over 1.2 eV, it missed the refractive index measured below the gap by 3% on average, while Abbe numbers were about a quarter too high, and absorption near the edge was often only half the measured."}, "notes": ["r²SCAN misplaces the f levels of La, so the transitions from or to them are unreliable.", "The onsets share the error of HSE06's gap. In our tests on 80 compounds of Cu or Ag, HSE06 missed the measured gap by 0.35 eV on average, and was usually too narrow.", "Coordinates of k are in the reciprocal axes of the conventional cell.", "The remaining notes are on the crystal's structure and ground state.", "r²SCAN puts Cu's and Ag's filled d levels too high, so such a compound's gap is typically 0.6 to 1.1 eV too narrow, and can close."], "values": {"refractive_index_at_long_wavelengths": 2.98, "electronic_permittivity": 8.87, "refractive_index_at_589_nm": 3.46, "refractive_index_at_589_nm_by_polarisation": {"along a": 3.7, "along b": 3.54, "along c": 3.13}, "birefringence_at_long_wavelengths": 0.335, "birefringence_at_589_nm": 0.571, "abbe_number": null, "onset_of_direct_absorption_at_1_per_μm_eV": 2.21, "onset_above_band_gap_eV": 0.24, "onset_of_direct_absorption_at_10_per_μm_eV": 2.68, "direct_absorption_at_589_nm_per_μm": 0, "efficiency_of_an_ideal_solar_cell_0.5_μm_thick_by_direct_absorption_percent": 15.8}, "structure": {"cell": {"a": 4.042, "b": 12.997, "c": 11.193}, "sites": [["La", "4a", 0, 0, 0], ["Cu", "4c", 0, 0.4706, 0.25], ["Sn", "4c", 0, 0.7718, 0.25], ["Se", "4c", 0, 0.087, 0.25], ["S", "8f", 0, 0.3616, 0.0871]], "relaxed_in": "r²SCAN", "starting_structure": "a calculated one from the Open Quantum Materials Database"}, "ground_state": {"method": "r²SCAN", "program": "dft", "energy_above_hull_meV_per_atom": 127, "magnetic_order": "none"}, "notes_on_the_results": {"notes": ["Every transition is moved up by 0.46 eV, which makes the least direct gap 2.17 eV, as in HSE06. The band gap in HSE06 is 1.98 eV, and without phonons nothing is absorbed between the two.", "The transition across r²SCAN's least direct gap, at the zone-boundary point k = (0, 1, 0), is weak: its Kane energy 2|p|²/m is 0.25 eV, as a mean over polarisations (0.76 along a, 0.00 along b and 0.00 along c). The first transition at that point whose mean Kane energy is 1 eV or more lies 0.79 eV higher.", "Some polarisation reaches 1 per μm at 2.18 eV, and at 2.41 eV all of them do, a spread of 0.23 eV. By axis, it is first reached at 2.18 eV along a, 2.21 eV along b and 2.41 eV along c.", "Up to 9 eV, the mean ε₂, smoothed by 0.1 eV, has a peak of 15 at 3.6 eV.", "The mean index rises by 0.5288 from 656 to 486 nm, for an Abbe number of 4.7, which doesn't count, since the crystal absorbs at or near those wavelengths.", "Sunlight (AM1.5G) offers 15.1 mA/cm² above the band gap of 1.98 eV, of which a film 500 nm thick on a mirror, with no reflection at its front, absorbs 10.3 by direct transitions. With only the radiative loss of a perfect absorber with that gap, a film's efficiency would be 15.8%."]}, "run_times": {"this_property": ["HSE06 single point with band energies (12 atoms, 48 k-points, bands at 4 k-points): 30 s on 16 vCPUs (AMD EPYC).", "r²SCAN single point with independent-particle optics (12 atoms, 80 k-points, 40-point k-mesh for the optics, 151 bands, k·p interpolation between the k-points): 1.8 min on 4 vCPUs (AMD EPYC).", "r²SCAN single point with independent-particle optics (12 atoms, 80 k-points, 1 k-point for the optics, 46 empty bands): 32 s on 4 vCPUs (AMD EPYC).", "Together these used 17 vCPU-minutes."]}}